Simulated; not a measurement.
{"formula": "Tb2B2C3", "space_group": "Cmmm", "property": "Seebeck coefficient against doping and temperature", "of": {"carriers": "holes"}, "method": {"name": "Boltzmann equation at a constant relaxation time, on HSE06's bands without spin–orbit coupling, as our own script fitted them to its levels and r²SCAN's", "program": "Our DFT code and BoltzTraP2 26.3.1", "known_error": "In our tests on five undoped semimetals at 300 K, it had the wrong sign in two, and missed the measured coefficients by 8 to 79 μV/K, while it gave another, Fe₂VAl, a false gap of about 1 eV. In later tests with our DFT code on ScAs and WSi₂, whose bands overlap by over 1 eV, it had the right signs, and missed their small coefficients by up to 7 μV/K. Our only test on a doped crystal whose bands overlap by over 0.1 eV in r²SCAN was Cu₃SbSe₄, which is really a semiconductor, and there it missed measured coefficients by up to 370 μV/K. Those tests were with spin–orbit coupling."}, "notes": ["Each mass is that of one parabolic band with as many holes and the same conductivity or Seebeck coefficient. Those are of the holes alone, and count the undoped crystal's own among them.", "The values without an axis are for grains of all orientations side by side.", "While one sign of carrier conducts, the coefficient depends on how the relaxation time changes with energy, and not on its length. The second set of values has scattering in proportion to the density of states, which in doped crystals missed measurements by more, nearly always falling short, and sometimes had the wrong sign. Among undoped semimetals it had the measured sign in CoSi, NbP, NbAs, TaAs and ScAs, but on r²SCAN's bands not in Fe₂VAl.", "Doping only moves the Fermi level in the static crystal's bands, which is crude at 10²¹ per cm³. Phonon drag and polarons are left out, and whether the crystal can be so doped or so heated isn't calculated.", "The remaining notes are on the crystal's structure and ground state.", "Tb is calculated as trivalent, with its 4f electrons held in the core, so their moment and levels are left out. Its PAW file is pslibrary's, regenerated with an added f projector that was set by agreement with VASP."], "caution": "Some of these results are doubtful; see the notes after them.", "structure": {"cell": {"a": 3.389, "b": 13.239, "c": 3.694}, "sites": [["Tb", "4i", 0, 0.1368, 0], ["B", "4j", 0, 0.2834, 0.5], ["C", "2c", 0.5, 0, 0.5], ["C", "4j", 0, 0.3996, 0.5]], "relaxed_in": "r²SCAN", "starting_structure": "a calculated one from the Materials Project"}, "values": {"seebeck_coefficient_microvolt_per_K": null}, "ground_state": {"method": "r²SCAN", "program": "our DFT code", "energy_above_hull_meV_per_atom": 120, "magnetic_order_without_4f_moments": "none"}, "notes_on_the_results": {"notes": ["The interpolation misses further points by about 28 meV and puts a band edge 40 meV beyond every calculated level, which is more than our check allows. So the figures are only a guide, and aren't counted as this crystal's values.", "The bands are r²SCAN's, corrected by a fit to HSE06's own levels at 110 k-points. Near the edges the fit misses a point that is left out of it by about 24 meV, on average.", "The bands have an overlap of 1.46 eV, against an overlap of 1.41 eV in r²SCAN. A narrow gap or an overlap can change much with the method, and these results with it. The 4f electrons of Tb are held in the core. That leaves out their moments, which would scatter the carriers, and their levels, which may lie in the gap and trap them.", "Within 0.3 eV of their top, the valence bands have maxima at the zone-boundary point k = (0, 0, 0.5) (one valley), at a point near k = (0.2, 1, 0) (2 valleys), at a point near k = (0.03, 0.01, 0.25) (2 valleys, 0.18 eV lower) and at a point near k = (0.21, 0.01, 0.48) (4 valleys, 0.28 eV lower). Here k is in the reciprocal axes of the conventional cell. Valleys with a barrier of under 15 meV between them count as one.", "These bands leave out spin–orbit coupling, which our DFT code can't give with the PAW files that we made to hold 4f in the core. It would change the coefficient wherever it splits or moves a band's edge. In VASP's r²SCAN, the bands have an overlap of 1.44 eV with it, and an overlap of 1.43 eV without.", "BoltzTraP2 interpolated the bands from 631 k-points that symmetry leaves distinct, and misses further points in and around the overlap by about 28 meV.", "If the real crystal has a gap, even HSE06 may leave it too narrow or closed, since the structure was relaxed without one, which can move the bonds that set it.", "The undoped crystal's own electrons and holes change the coefficient by 10 μV/K or more up to 10²¹ per cm³ at 300 K, up to 10²¹ at 600 K and up to 10²¹ at 900 K, and the second set's often at heavier doping and lower temperature too. Those values hang on the overlap, and on giving electrons and holes the same relaxation time.", "The undoped values hang on the overlap, and the coefficient above all on the assumption that electrons and holes have the same relaxation time. At 300, 600 and 900 K the two sets disagree even in its sign, so the bands alone don't settle it.", "The highest power factor is sought among the dopings of 10¹⁷ to 10²¹ per cm³ that give the coefficient the carriers' own sign, and leave the Fermi level within 0.5 eV of the overlap. At 600 and 900 K it is still rising at one of those limits. At 300, 600 and 900 K its coefficient is under 100 μV/K in size, so the carriers' own conduction of heat would leave a poor thermoelectric."]}, "run_times": {"this_property": ["Our DFT code, r²SCAN single point with band energies, 8 runs (7 atoms, 576 k-points): from 13 s (bands at 96 k-points) to 34 s (bands at 286 k-points) on 4 vCPUs (Intel Xeon), summing to 2.7 min.", "Gaussian-process model of a hybrid's correction to the bands, 5 runs: 1 to 2 s each on 4 vCPUs (AMD EPYC), summing to 6 s.", "Our DFT code, HSE06 single point with band energies, 4 runs (7 atoms, 72 k-points, light settings): from 63 s (bands at 20 k-points) to 2.1 min (bands at 28 k-points) on 16 vCPUs (AMD EPYC), summing to 5.4 min.", "BoltzTraP2, band interpolation and Boltzmann transport (7 atoms, 6 bands, 631 irreducible k-points): 43 s on 4 vCPUs (AMD EPYC).", "BoltzTraP2, band interpolation and search for valleys (7 atoms, 6 bands, 631 irreducible k-points): 36 s on 4 vCPUs (AMD EPYC).", "Together these used 1.7 vCPU-hours."]}}